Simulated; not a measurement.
{"formula": "K2PaIrO6", "space_group": "Fm-3m", "property": "band gap", "method": {"name": "HSE06, without phonons or spin–orbit coupling", "program": "dft", "known_error": "In our one test on a magnet of a 4d or 5d metal HSE06's gap was about 2 eV wider than the measured one, and in 44 magnetic insulators of 3d metals it missed by 0.7 eV on average."}, "notes": ["Whether the gap is direct is judged in the zone of the magnetic cell, which is twice as large as the crystal's primitive cell and folds its bands.", "Spin–orbit coupling, which is left out, may narrow this gap, as it does those of UO₃'s forms by 0.4 to 1.0 eV (Wei et al., 2025).", "Without it, HSE06's gaps for four of those are 0.3 to 1.3 eV wider than the measured ones.", "HSE06 with spin–orbit coupling isn't set up here for magnets.", "An atomic sphere holds only a third to three quarters of a 4d or 5d ion's spin.", "The remaining notes are on the crystal's structure and ground state.", "Few compounds of Pa have been made, so a missing competing phase is likelier than usual.", "Without a U, r²SCAN can turn an insulating oxide or halide with moments into a metal.", "The magnetic orders were compared without spin–orbit coupling, which is strong on Ir, and can change which is lowest.", "r²SCAN can give a metal moments that are too large, or that the real one lacks, and can choose the wrong order."], "caution": "Some of these results are doubtful; see the notes after them.", "values": {"band_gap_eV": 0.87, "gap_type": "indirect", "least_direct_gap_eV": 1.25, "band_gap_with_spin_orbit_eV": null, "sizes_of_the_largest_moments_within_atomic_spheres_μB": {"Ir": 0.9}}, "structure": {"cell": {"a": 8.245}, "sites": [["K", "8c", 0.25, 0.25, 0.25], ["Pa", "4a", 0, 0, 0], ["Ir", "4b", 0.5, 0.5, 0.5], ["O", "24e", 0.2624, 0, 0]], "relaxed_in": "r²SCAN", "starting_structure": "a calculated one from the Alexandria database"}, "ground_state": {"method": "r²SCAN", "program": "dft", "energy_above_hull_meV_per_atom": 14, "band_gap_eV": 0.0, "band_gap_with_spin_orbit_eV": 0.0, "magnetic_order": "antiferromagnetic"}, "notes_on_the_results": {"notes": ["HSE06's state is the lower of two that were found with the d or f orbitals filled differently, by 17 meV per atom.", "HSE06 can hold up moments and open a false gap in a compound of a 4d or 5d metal that is really a metal, as many ruthenates and molybdates are.", "The structure was relaxed as a metal's, since r²SCAN leaves it no gap.", "The remaining notes are on the crystal's structure and ground state.", "The Ir ions lie on a symmetry axis and, by a rough count from the net moment, may have their d level partly filled. Uniform strains that split it led to no clearly lower state, but no run started from a Jahn–Teller distortion that alternates from ion to ion. So r²SCAN could have missed a gap that needs such a distortion, or an order of the orbitals or charges."]}, "run_times": {"this_property": ["HSE06 single point with band energies (20 atoms, 64 k-points, bands at 5 k-points, spin-polarised): 12 min on 16 vCPUs (Intel Xeon).", "HSE06 single point with band energies, 2 runs (20 atoms, 64 k-points, spin-polarised): 10 min (bands at 5 k-points) and 18 min (bands at 18 k-points) on 32 vCPUs (Intel Xeon).", "PBEsol+U single point, 5 runs (20 atoms, 16 k-points, spin-polarised): 14 s to 2.3 min each on 4 vCPUs (Intel Xeon), summing to 3.7 min.", "PBEsol+U search for the lowest filling of the orbitals (20 atoms, 16 k-points, spin-polarised, light settings): 62 s on 4 vCPUs (Intel Xeon).", "Together these used 18 vCPU-hours."]}}